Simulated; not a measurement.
{"formula": "VCuSb", "space_group": "I4/mmm", "property": "magnetic ordering temperature, exchange couplings and magnons", "method": {"name": "r²SCAN linear response, with a classical Monte Carlo", "program": "The DFT code and UppASD 6.0.2"}, "notes": ["The spins are turned slightly, with all the electrons free to relax, and the energy is mapped on E = −Σ J e·e over pairs of unit vectors, so a positive J favours parallel spins.", "The Curie–Weiss temperature is much rougher than an ordering temperature, and can have the wrong sign where couplings compete.", "A coupling's neighbours are the number of such pairs that an atom of its first site has, on average.", "The values leave out spin–orbit coupling."], "caution": "Some of these results are doubtful; see the notes after them.", "values": {"neel_temperature_K": 629, "mean_field_temperature_K": 1180, "curie_weiss_temperature_K": -1600, "model_keeps_the_order": true, "magnon_bandwidth_meV": 532, "fastest_magnon_speed_km_per_s": 160, "slowest_magnon_speed_km_per_s": 58, "mean_spins_with_what_they_induce_μB": {"V": 1.46}, "chief_couplings": [{"pair": "V–V", "distance_Å": 2.77, "neighbours": 4, "spins": "opposed", "J_meV": -88.0}, {"pair": "V–V", "distance_Å": 3.92, "neighbours": 2, "spins": "parallel", "J_meV": -29.6}, {"pair": "V–V", "distance_Å": 3.92, "neighbours": 2, "spins": "parallel", "J_meV": -17.8}, {"pair": "V–V", "distance_Å": 5.55, "neighbours": 4, "spins": "parallel", "J_meV": 13.5}, {"pair": "V–V", "distance_Å": 6.2, "neighbours": 8, "spins": "opposed", "J_meV": 2.1}, {"pair": "V–V", "distance_Å": 6.54, "neighbours": 2, "spins": "opposed", "J_meV": 6.6}, {"pair": "V–V", "distance_Å": 7.62, "neighbours": 8, "spins": "opposed", "J_meV": -2.5}]}, "structure": {"cell": {"a": 3.923, "c": 13.074}, "sites": [["V", "4c", 0, 0.5, 0], ["Cu", "4e", 0, 0, 0.1401], ["Sb", "4e", 0, 0, 0.3456]], "relaxed_in": "r²SCAN", "starting_structure": "a calculated one from the Alexandria database"}, "ground_state": {"method": "r²SCAN", "program": "dft", "energy_above_hull_meV_per_atom": 55, "magnetic_order": "antiferromagnetic"}, "notes_on_the_results": {"notes": ["The state that began with all its spins parallel has lost its moments, and lies 64 meV per spin above this order in r²SCAN, which is far less than parallel spins do in the model. So its spins don't follow the model, and none of these values can be relied on.", "In this calculation it is a metal.", "All of one atom's couplings add up to: V +305 meV. In such a sum each counts as positive where it favours this order. The model fades them out between 12 and 24 Å, and each sum is of the faded ones, though the chief couplings are given whole. In the model, parallel spins lie 359 meV per spin above this order, with the structure held.", "In the model this order is stable against every small turn, so no spiral, canting or other order lies lower.", "In one direction its order has next to no stiffness, since its layers or chains are hardly coupled or since couplings cancel, and a lone layer or chain of such spins never quite orders. So the Monte Carlo's figure is only an estimate: the temperature at which the order spreads across the finite sample that was simulated, or across one of its layers. Whether and where the real crystal orders would depend on its anisotropy and on quantum fluctuations, which are left out. Couplings that oppose this order cancel 34% of those that favour it. The Monte Carlo's figure is sensitive to errors in that share.", "The magnons are from linear spin-wave theory without anisotropy. The higher magnons would be broadened by the electrons' spin flips.", "The response is on a k-mesh of 1,125 points, with a smearing of 0.1 eV.", "A metal's distant couplings converge slowly. In our test on 142 metals of up to 16 atoms, by the force theorem, a k-mesh 1.5 times as fine, with the couplings faded out by 36 Å, changed the mean-field temperature by a median 1%. It changed those stiffnesses and magnon speeds that we would give as values by a median 3%, and one in ten by over 14%, and it reversed the order's stability against small turns in 9 of the metals.", "The remaining notes are on the crystal's structure and ground state.", "Only some starts reach its moments, and DFT often gives such a metal moments that the real one lacks, so this one's may not be real."]}, "run_times": {"this_property": ["r²SCAN single point (6 atoms, 147 k-points, spin-polarised, light settings): 5 s on 4 vCPUs (AMD EPYC).", "r²SCAN single point with exchange couplings (6 atoms, 1,125 k-points, spin-polarised): 8.3 min on 4 vCPUs (Intel Xeon).", "UppASD, classical Heisenberg Monte Carlo temperature scan with the model's ground state and spin waves (2 spins and 1,158 couplings per cell, supercells of some thousands of spins): 4.4 min on 4 vCPUs (AMD EPYC).", "Together these used 51 vCPU-minutes."]}}